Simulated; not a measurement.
{"formula": "Hf2Ni6Ge", "space_group": "P-3m1", "property": "Bader charges", "method": {"name": "r²SCAN, with Bader's analysis of the density", "program": "our DFT code", "known_error": "In our tests on over 100 crystals, our DFT code's and VASP's mean charges of an element differed by 0.01 e in the median, and by about 0.3 e at most, in perchlorates, where our DFT code's match a calculation with all the electrons."}, "notes": ["A Bader charge is not an oxidation state: in a salt it's usually smaller, and in an alloy it also counts how the atoms share the space.", "Our own script averages the atoms' charges, and gives any maximum of the density on a bond between two like atoms of a non-metal or metalloid to those atoms.", "Electrons between the atoms, as in an electride, count as an atom's unless the density has a maximum there.", "The values leave out spin–orbit coupling."], "structure": {"cell": {"a": 5.031, "c": 5.364}, "sites": [["Hf", "2d", "1/3", "2/3", 0.1621], ["Ni", "6i", 0.1758, 0.8242, 0.6731], ["Ge", "1a", 0, 0, 0]], "relaxed_in": "r²SCAN", "starting_structure": "a calculated one from the Alexandria database"}, "values": {"mean_charges_e": {"Hf": 1.71, "Ni": -0.54, "Ge": -0.21}, "mean_basin_volumes_Å3": {"Hf": 13.1, "Ni": 12.9, "Ge": 14.1}}, "ground_state": {"method": "r²SCAN", "program": "our DFT code", "energy_above_hull_meV_per_atom": 96, "magnetic_order": "none"}, "run_times": {"this_property": ["Our DFT code, r²SCAN single point with Bader charges (9 atoms, 900 k-points): 46 s on 4 vCPUs (Intel Xeon)."]}}